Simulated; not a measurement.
{"formula": "WS2", "space_group": "R3m", "property": "a calculation that gave no result", "of": {"calculation": "a search for hops in a learned potential", "settings": {"ion": "S", "by": "interstitial"}}, "method": {"name": "a search for hops in a learned potential, for the crystal as relaxed in r²SCAN+rVV10", "program": "UPET 0.3.1, and the DFT code"}, "notes": ["The remaining notes are on the crystal's structure and ground state.", "The gap in r²SCAN+rVV10 is typically 20 to 30% too narrow, by our tests.", "With spin–orbit coupling a gap in r²SCAN+rVV10 is usually too narrow, so it needn't be nearer the real one than the gap without."], "caution": "Some of these results are doubtful; see the notes after them.", "structure": {"cell": {"a": 3.172, "c": 18.713}, "sites": [["W", "3a", 0, 0, 0], ["S", "3a", 0, 0, 0.2499], ["S", "3a", 0, 0, 0.4168]], "relaxed_in": "r²SCAN+rVV10", "starting_structure": "a measured one from the Crystallography Open Database"}, "ground_state": {"method": "r²SCAN+rVV10", "program": "dft", "energy_above_hull_meV_per_atom": 0, "magnetic_order": "none"}, "notes_on_the_results": {"notes": ["No barrier is given for interstitial S, since the learned potential PET-MAD lets the extra S bond to another, as a neutral atom would and an ion wouldn't, so it may have missed the ion's own hops. So DFT had no sound path to calculate. The search ran in the learned potential PET-MAD, in a supercell of 48 atoms that repeats every 9.6 Å, with the crystal's lattice held. The interstitial and its saddles were then relaxed again in a cell of 192 atoms (15.9 Å), whose energies are given. The potential has no notion of charge. The interstitial can rest in several forms. Form A is at (0.28, 0.56, 0.16), with 1 S at 1.88 Å. Form B, which is 0.10 eV higher, is at (0.00, 0.00, 0.18), with 1 S at 1.87 Å. Form C, which is 1.01 eV higher, is a pair of S atoms 1.96 Å apart that share one S1 site. Form D, which is 1.05 eV higher, is a pair of S atoms 1.94 Å apart that share one S2 site. Energies are counted from the interstitial's lowest form. The interstitial's lowest hops are one from form A to form B, of 1.59 Å, with its saddle at 0.23 eV; one from form A to form B, of 3.54 Å, at 0.24 eV; one from form A to form C, in which 2 atoms move together, by 1.64 and 0.78 Å, at 1.09 eV in the smaller cell; one from form B to form D, in which 2 atoms move together, by 3.38 and 0.92 Å, at 1.35 eV; one from form D to form D, in which the interstitial only turns in place, 2 atoms moving by 1.07 and 1.04 Å, at 1.35 eV (0.95 in the smaller cell). A saddle that is given only for the smaller cell couldn't be followed into the larger. Of 40 candidate hops, 16 were followed to a saddle. As the potential relaxes them, without DFT, the hops that it followed to a saddle cross the crystal in the ab plane at 0.23 eV. That figure doesn't count as a value. As the potential relaxes it, a form of the interstitial has equivalent places 0.5 Å apart, which the search counts as one. No saddle was sought for the step between them, so if the path needs that step, the barrier may be higher. Every barrier, place, length and energy here, but the perfect crystal's, comes from structures that the learned potential relaxed and DFT didn't. In the supercell the potential has 0.20 eV for the saddle that limits its own easiest path, and on the same structures, with no atom moved, a second potential, PET-OMat, has 0.00 eV.", "In hindsight, the atoms don't move in step in the hop whose moves are 3.38 and 0.92 Å, though they're said to move together. At the top of its path, at least one of them has under a third of the fastest one's pace, for the length of its move."]}, "run_times": {"this_calculation": ["The learned potential PET-MAD, relaxations and nudged elastic bands for an interstitial's hops (49 atoms, at least 16 paths, minima and saddles relaxed again with 193 atoms): 40 min on 16 vCPUs (AMD EPYC)."]}}